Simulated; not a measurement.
{"formula": "C11H10O5", "space_group": "P2_1", "property": "band gap under pressure", "method": {"name": "r²SCAN+rVV10, from cells of slightly less and more volume with the shape and atoms relaxed, at 0 K", "program": "dft", "known_error": "In our tests of r²SCAN on nine mostly stiff crystals without moments, the gap's dE/d ln V was on average 1.0 eV from the measured one and its dE/dP 7 meV per GPa, though a soft crystal's error per GPa can be many times that."}, "notes": ["Its molecules, chains or layers are only weakly bound to one another, so the modulus, and any slope per GPa, is rough.", "The remaining notes are on the crystal's structure and ground state.", "In a crystal of molecules, the gap in r²SCAN+rVV10 was typically 35 to 45% narrower than by G₀W₀ in our tests."], "caution": "Some of these results are doubtful; see the notes after them.", "values": {"gap_slope_with_pressure_meV_per_GPa": -62.8, "gap_slope_with_log_volume_eV": 0.97, "least_direct_gap_slope_with_log_volume_eV": 0.9, "hydrostatic_bulk_modulus_GPa": 15.5}, "structure": {"cell": {"a": 7.041, "b": 9.025, "c": 7.296, "beta": 99.95}, "sites": [["C", "2a", 0.0217, 0, 0.168], ["C", "2a", 0.0626, 0.145, 0.2151], ["C", "2a", 0.1002, 0.8877, 0.2897], ["C", "2a", 0.1763, 0.1865, 0.3853], ["C", "2a", 0.2152, 0.3471, 0.4068], ["C", "2a", 0.2083, 0.9264, 0.4655], ["C", "2a", 0.2443, 0.0761, 0.5157], ["C", "2a", 0.2961, 0.8079, 0.5879], ["C", "2a", 0.332, 0.9803, 0.8394], ["C", "2a", 0.3571, 0.104, 0.7069], ["C", "2a", 0.4636, 0.9918, 0.0244], ["H", "2a", 0.0087, 0.2316, 0.1171], ["H", "2a", 0.0627, 0.4703, 0.9655], ["H", "2a", 0.1414, 0.6797, 0.3225], ["H", "2a", 0.1807, 0.9734, 0.8555], ["H", "2a", 0.3338, 0.4971, 0.5676], ["H", "2a", 0.3092, 0.2059, 0.764], ["H", "2a", 0.3861, 0.4922, -0.0051], ["H", "2a", 0.4409, 0.899, 0.1138], ["H", "2a", 0.4356, 0.0945, 0.0939], ["H", "2a", 0.5101, 0.1187, 0.6994], ["O", "2a", 0.0679, 0.7486, 0.2317], ["O", "2a", 0.1493, 0.4376, 0.2877], ["O", "2a", 0.3033, 0.6792, 0.5315], ["O", "2a", 0.3295, 0.3874, 0.5639], ["O", "2a", 0.376, 0.8366, 0.7612]], "relaxed_in": "r²SCAN+rVV10", "starting_structure": "a measured one from the Crystallography Open Database"}, "ground_state": {"method": "r²SCAN+rVV10", "program": "dft", "energy_above_hull_meV_per_atom": 176, "band_gap_eV": 3.43, "magnetic_order": "none"}, "notes_on_the_results": {"notes": ["With 2% less and more volume (steps of 0.02 in ln V), and the shape and atoms relaxed, the pressure changes by +0.34 and −0.28 GPa, which is a bulk modulus of 15.5 GPa. Each 1% of volume changes a by 0.57%, b by 0.12% and c by 0.36%, and the angles too.", "The r²SCAN+rVV10 gap changes by −20 meV when squeezed and by +19 meV when stretched, so dE/d ln V is 0.97 eV and dE/dP is −62.8 meV per GPa.", "The least direct gap changes by −18 meV when squeezed and by +18 meV when stretched, so its dE/d ln V is 0.90 eV and its dE/dP is −58.2 meV per GPa.", "Its elastic constants didn't settle whether the structure is mechanically stable, and these results are for it with its symmetry kept.", "A slope of under 1 eV in the volume is within the method's error, so even its sign is unsure.", "The remaining notes are on the crystal's structure and ground state.", "Its volume ends 5% smaller than in the measured structure from which it began. The calculation leaves out thermal and zero-point expansion."]}, "run_times": {"this_property": ["r²SCAN+rVV10 relaxation in a fixed cell, 9 runs (52 atoms, 90 k-points): from 23 s (1 step) to 2.1 min (9 steps) on 16 vCPUs, summing to 11 min.", "r²SCAN+rVV10 single point with band energies, 3 runs (52 atoms, 24 k-points, bands at 30 k-points): 17 to 21 s each on 16 vCPUs (Intel Xeon), summing to 56 s.", "Together these used 3.2 vCPU-hours."]}}